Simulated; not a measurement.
{"formula": "Rb2Cu3CoF12", "space_group": "P-1", "property": "relaxed structure and formation energy", "method": {"name": "r²SCAN+U (U = 3 eV on Cu and 2.3 eV on Co)", "program": "dft", "known_error": "On oxides, oxysalts and halides of mono- and divalent Cu in our tests, each left out of the fit of its elements' energies, it missed measured formation enthalpies by 0.02 eV per atom on average. Its competing phases and elements may have used any of our builds. Put on one zero, their energies agreed within 0.13 meV per atom in nine of ten, but about one magnetic run in fifty ended in another state."}, "notes": ["A learned potential took the relaxation's first steps, and DFT finished it. No distortion of lower symmetry was looked for, except any that an order of spins or orbitals brings, so the crystal may be unstable against one.", "The hull is built from a list of measured and predicted phases of these elements, in the same method. Most of those were relaxed by a learned potential and then loosely by DFT, which in a few left the potential's cell as it was.", "The energies of the metals with a U, and of O₂, F₂ and Cl₂, each have a shift that is fitted to measured formation enthalpies.", "In our tests on fluorides of Cr and Co, the method favoured the metal's higher valence by about 0.2 eV per metal atom, which bears on the energy above the hull.", "A label such as Cu1 counts that element's sites, in the structure's order.", "The formation energy is relative to bcc Rb, Cu's fitted energy, Co's fitted energy and F₂'s fitted energy.", "In our tests on five chlorides and bromides, the gap in r²SCAN with a U was up to 1.5 eV too narrow. We have tested no fluoride, whose gap may be several eV too narrow.", "r²SCAN+U can choose the wrong magnetic order, or give one to a crystal that really has none.", "Where Cu is beyond divalent, the gap and the moments can be false: r²SCAN with a U gave both to LaCuO₃, whose films are paramagnetic metals (Wang et al., arXiv:2504.07369, 2025).", "With a U, an order of the d orbitals can distort a crystal far more than it really does."], "caution": "Some of these results are doubtful; see the notes after them.", "values": {"formation_energy_eV_per_atom": -2.195, "energy_above_hull_meV_per_atom": 0, "band_gap_eV": 0.99, "gap_is_direct": false, "least_direct_gap_eV": 1.01, "density_g_per_cm3": 4.12, "volume_Å3_per_atom": 14.52, "magnetic_order": "ferrimagnetic", "kind_of_order_is_decided_in_this_method": false, "net_moment_μB_per_formula_unit": 2.0, "dimensions_of_bonding": 3, "is_polar": false, "nearest_neighbours_Å": {"Co–F": 1.82, "Cu–F": 1.86, "Rb–F": 2.87}, "neighbours": {"Rb": "12 F at 2.87 to 3.44 Å [1 more F at 3.80 Å]", "Cu1": "6 F (2 at 1.86, 2 at 1.94 and 2 at 2.38 Å) [CuF₆ octahedron, uneven bonds, angles 73 to 107°]", "Cu2": "6 F (2 at 1.89 and 4 at 2.07 Å) [CuF₆ octahedron, angles 78 to 102°]", "Cu3": "6 F (2 at 1.87 and 4 at 1.89 Å) [CuF₆ octahedron]", "Co": "6 F (2 at 1.82, 2 at 1.96 and 2 at 1.97 Å) [CoF₆ octahedron, angles 82 to 98°]", "F1 and F4": "1 Cu at 1.89 Å, 1 Co at 1.96 to 1.97 Å (Cu–F–Co 137 to 142°) and 2 Rb at 3.25 to 3.44 Å", "F2 and F5": "2 Cu at 1.86 to 2.07 Å (129 to 133° apart) and 2 Rb at 3.00 to 3.39 Å", "F3": "1 Co at 1.82 Å, 1 Cu at 2.38 Å (Co–F–Cu 121°) and 2 Rb at 2.88 and 3.20 Å", "F6": "2 Cu at 1.87 and 2.07 Å (132° apart) and 2 Rb at 2.87 and 3.23 Å"}, "shortest_distances_of_other_pairs_Å": {"Cu–Cu": 3.5, "Cu–Co": 3.59, "Rb–Cu": 3.93}, "lowest_mixture_of_other_formulas": [{"formula": "RbCu2F6", "space_group": "I4_1/amd", "share_of_atoms": 0.5, "formation_energy_eV_per_atom": -2.069, "structure_is_from": "Alexandria"}, {"formula": "RbCoF4", "space_group": "Pbcm", "share_of_atoms": 0.333, "formation_energy_eV_per_atom": -2.536, "structure_is_by_analogy": true}, {"formula": "CuF2", "space_group": "P2_1/c", "share_of_atoms": 0.167, "formation_energy_eV_per_atom": -1.878, "structure_is_from": "the Materials Project"}], "energy_above_that_mixture_meV_per_atom": -3}, "structure": {"cell": {"a": 7.009, "b": 7.095, "c": 7.17, "alpha": 118.16, "beta": 91.19, "gamma": 118.7}, "sites": [["Rb", "2i", 0.4145, 0.2929, 0.6575], ["Cu", "1a", 0, 0, 0], ["Cu", "1c", 0, 0.5, 0], ["Cu", "1d", 0.5, 0, 0], ["Co", "1g", 0, 0.5, 0.5], ["F", "2i", 0.0879, 0.6337, 0.3079], ["F", "2i", 0.1025, 0.2523, 0.9366], ["F", "2i", 0.1312, 0.3206, 0.3877], ["F", "2i", 0.3019, 0.8107, 0.707], ["F", "2i", 0.3154, 0.1204, 0.1196], ["F", "2i", 0.3397, 0.7184, 0.0268]], "relaxed_in": "r²SCAN+U (U = 3 eV on Cu and 2.3 eV on Co)", "before_relaxation": {"source": "a calculated one from the Alexandria database", "space_group": "R-3m", "cell": {"a": 7.259, "c": 17.912}, "sites": [["Rb", "6c", 0, 0, 0.3777], ["Cu", "9d", 0.5, 0, 0.5], ["Co", "3a", 0, 0, 0], ["F", "18h", 0.1311, 0.8689, 0.943], ["F", "18h", 0.1321, 0.8679, 0.1905]]}}, "notes_on_the_results": {"notes": ["The crystal's relaxation moved far from the starting structure.", "The crystal's relaxation began in space group R-3m with 18 atoms in the primitive cell, and didn't keep that symmetry.", "Through its 6 F, each Cu shares corners with 4 Cu (Cu–F–Cu 129 to 133°) and 2 Co. Through its 6 F, Co shares corners with 6 Cu. That count leaves out Rb.", "Another structure of this formula, one from Alexandria in space group C2/m, lies 14 meV per atom above the crystal.", "The magnetic order is undecided, since the order that was lowest in rougher runs has no final run on this structure.", "The pattern of the opposed spins is in doubt, since the order that was lowest in rougher runs seems to lack a change of structure by which the ground state gained.", "Occupations of the d shells' natural orbitals, out of 1 for each spin, with U = 2.3 eV on Co and 3 eV on Cu: Cu2, majority 1.00, 0.99 × 4 and minority 1.00 × 3, 0.96, 0.20; Cu3, majority 0.99 × 5 and minority 0.99 × 3, 0.47, 0.39; Cu1, majority 1.00 × 2, 0.99 × 2, 0.98 and minority 1.00 × 2, 0.99, 0.98, 0.23; Co, majority 1.00 × 3, 0.99, 0.98 and minority 1.00, 0.32, 0.17, 0.13 × 2.", "The electrons with a U may settle in several states, and this is the lowest that a search found in this cell. The orbitals with a U have less symmetry than the starting structure, and the atoms were free to follow.", "The band gap is indirect, from the zone-boundary point k = (0.5, 0, −0.5) to the zone-boundary point k = (0.5, −0.5, 0.5). Both edges of the gap belong to the majority spin. The least direct gap within one spin lies at the zone-boundary point k = (0.5, 0, 0). Here k is in the reciprocal axes of the conventional cell."]}, "run_times": {"relaxation_and_ground_state": ["The learned potential PET-OMat, first guess at the structure, which DFT may not use (18 atoms): 12 s on 4 vCPUs (AMD EPYC).", "r²SCAN+U single point, 8 runs (18 atoms): from 18 s (72 k-points, light settings) to 47 s (50 k-points, spin-polarised) on 4 vCPUs (Intel Xeon), summing to 3.5 min.", "r²SCAN+U single point, 95 runs: from 6 s (18 atoms, 72 k-points, spin-polarised, light settings) to 80 s (36 atoms, 75 k-points, spin-polarised, light settings) on 16 vCPUs, summing to 52 min.", "r²SCAN+U search for the lowest filling of the orbitals, 5 runs (18 atoms, spin-polarised, light settings): from 35 s (12 k-points) to 34 min (2×2×2 k-mesh) on 4 vCPUs (Intel Xeon), summing to 54 min.", "r²SCAN+U relaxation, 13 runs (spin-polarised): from 25 s (36 atoms, 50 k-points, 2 steps) to 2.1 min (36 atoms, 24 k-points, 15 steps) on 16 vCPUs, summing to 12 min.", "r²SCAN+U single point (18 atoms, 180 k-points, spin-polarised): 90 s on 16 vCPUs (Intel Xeon).", "r²SCAN+U single point with band energies, 2 runs (18 atoms, 180 k-points, spin-polarised): 16 s (bands at 22 k-points) and 44 s (bands at 263 k-points) on 16 vCPUs.", "Together these used 22 vCPU-hours."]}}